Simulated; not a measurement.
{"formula": "In2NpBr4Cl2", "space_group": "C2/m", "property": "orbital make-up of the electronic states", "method": {"name": "r²SCAN+U (U = 1 eV on Np), with Löwdin's projections of the states", "program": "dft", "known_error": "We haven't tested it with a U on an f shell, and without a U another choice of orbitals often changes a share by 10 to 60% of itself, and typically moves a centre by 0.1 eV, or by 0.3 for an early metal's d and 0.7 for a metal's p."}, "notes": ["The DFT code projects the states on free atoms' orbitals, made orthogonal by Löwdin's method, and our own script averages over energy, so counts and shares are approximate.", "A shell's centre is the mean energy of the middle 80% of its filled states, over all its element's atoms, and its marks are the means around their 10% and 90% points. Its count includes its share of the bonds, so a formally empty shell has one too.", "Energies are from the valence-band top, and states are counted down to −12 eV, or −17 for In 5s, In 5p, Np 6d, Br 4p and Cl 3p. A shell may have gaps between its marks, so its centre is a mean and needn't be a level. Weight in a distant band can pull a mark far out, and the centre too.", "The U lowers the filled states of the shell that it acts on and raises the empty ones, so these figures depend on its size.", "In reality the 5f states of Np are much changed by spin–orbit coupling and by correlation, which are left out, so their figures are only a rough guide.", "The shares of the highest filled and the lowest empty state are means over any states that are degenerate with them. Those within 0.3 eV can differ, since a flatter band nearby can outweigh that state.", "The rest of the states lies in shells that aren't named, such as most elements' outer s, or in no orbital, as between the atoms. Most metals' empty p shells aren't projected on, so their neighbours' counts and shares take in part of that weight.", "The d shell of Np is wide enough to take in part of the neighbours' states, so its weight in the filled states can be too high.", "These states are calculated without spin–orbit coupling, which would split Br 4p and In 5p.", "The remaining notes are on the crystal's structure and ground state.", "The ground state's moments on neptunium are the spins alone, without the orbital moments that spin–orbit coupling brings. The real moments on neptunium, and their order, may be quite different, or they may vanish.", "r²SCAN+U can choose the wrong magnetic order, or give one to a crystal that really has none."], "caution": "The crystal's structure or ground state is in some doubt; see the notes after the results.", "structure": {"cell": {"a": 12.825, "b": 7.688, "c": 6.521, "beta": 99.7}, "sites": [["In", "4i", 0.2985, 0, 0.7579], ["Np", "2a", 0, 0, 0], ["Br", "8j", 0.1083, 0.2519, 0.8117], ["Cl", "4i", 0.1536, 0, 0.3124]], "relaxed_in": "r²SCAN+U (U = 1 eV on Np)", "starting_structure": "a calculated one from the Alexandria database"}, "values": {"filled_shells": {"In 5s": {"electrons_per_atom": 1.9, "centre_eV": -1.9, "lower_mark_eV": -4.0, "upper_mark_eV": -0.2}, "In 5p": {"electrons_per_atom": 0.7, "centre_eV": null, "lower_mark_eV": null, "upper_mark_eV": -0.6}, "Np 6d": {"electrons_per_atom": 2.2, "centre_eV": null, "lower_mark_eV": null, "upper_mark_eV": -1.8}, "Np 5f": {"electrons_per_atom": 3.8, "centre_eV": -1.4, "lower_mark_eV": -2.3, "upper_mark_eV": -0.7}, "Br 4p": {"electrons_per_atom": 5.3, "centre_eV": -1.87, "lower_mark_eV": -3.2, "upper_mark_eV": -0.8}, "Cl 3p": {"electrons_per_atom": 5.3, "centre_eV": -2.29, "lower_mark_eV": -3.6, "upper_mark_eV": -1.2}}, "shares_within_0.3_eV_of_the_valence_band_top_percent": {"In 5s": 43, "Br 4p": 39, "Np 5f": 7, "Cl 3p": 5, "In 5p": 5, "Np 6d": 1, "the rest": 1}, "shares_within_0.3_eV_of_the_conduction_band_bottom_percent": {"Np 5f": 83, "Br 4p": 9, "Cl 3p": 5, "In 5p": 1, "the rest": 1}, "shares_of_the_highest_filled_state_percent": {"Br 4p": 44, "In 5s": 38, "Np 5f": 9, "In 5p": 4, "Cl 3p": 4, "the rest": 1}, "shares_of_the_lowest_empty_state_percent": {"Np 5f": 88, "Br 4p": 7, "Cl 3p": 2, "In 5p": 1, "the rest": 2}, "other_spins_edge_below_the_valence_band_top_eV": 0.11, "other_spins_edge_above_the_conduction_band_bottom_eV": 0.8, "top_and_bottom_have_opposite_spins": false}, "ground_state": {"method": "r²SCAN+U", "program": "dft", "energy_above_hull_meV_per_atom": 135, "magnetic_order": "ferromagnetic", "kind_of_order_is_decided_in_this_method": false}, "notes_on_the_results": {"notes": ["Part of In 5p lies far down, among the s bands, which pull its lower mark down to −14.1 eV, and can pull its centre too, which comes out at −3.84 eV, so neither is given as a value.", "Part of Np 6d lies far down, among the s bands, which pull its lower mark down to −14.3 eV, and can pull its centre too, which comes out at −4.52 eV, so neither is given as a value.", "The remaining notes are on the crystal's structure and ground state.", "The magnetic order is undecided, since the lowest states are too close to rank with confidence.", "The gap depends on the order: in r²SCAN+U and on the same k-points, another state, with opposed spins and no net moment, has a gap that is 0.11 eV wider.", "The electrons with a U may settle in several states, and this is the lowest that a search found in this cell."]}, "run_times": {"this_property": ["r²SCAN+U single point with density of states (9 atoms, 4×4×4 k-mesh, 9×9×9 k-mesh for the density of states, spin-polarised): 95 s on 16 vCPUs (Intel Xeon)."]}}